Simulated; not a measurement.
{"material": "amorphous Ta₀.₇Sc₀.₃O₂.₂ on 4H-SiC", "family": "amorphous insulators on GaN and silicon carbide", "design": {"channel": "4H-SiC", "host": "Ta", "guest": "Sc", "share": 0.3, "nitrogen": 0}, "what": "one periodic stack of amorphous Ta₀.₇Sc₀.₃O₂.₂ and 4H-SiC(0001), with two interfaces", "formula": "Sc9Ta21C120H24O78Si120", "method": "Quenched from the melt with the learned potential PET-MAD, and partly relaxed in r²SCAN with the channel's inner planes held. The barriers use this stack's line-up, HSE06 edges for the channel, and dielectric-dependent PBE0 edges for the vibrating glass. The channel is two mirrored halves, whose backs are capped with hydrogen and face each other across a gap.", "check_against_measurements": {"summary": "Barriers for holes were compared with 18 photoemission values from three groups, mostly of simple oxides on GaN. A change of insulator within one group's values was 0.63 eV off, against 1.03 eV for predicting no change, but among the metal oxides alone it was hardly better than predicting no change. Barriers for electrons failed the same check (1.6 eV off, no better than no change), and oxynitrides, the interface's own dipole and the other properties are unchecked.", "properties": {"barrier for holes": {"bar": "missed, with an error in a change of 0.63 eV, where 0.5 was allowed and predicting no change gives 1.03", "least_change_taken_as_resolved": "0.65 eV"}}, "failed": {"barrier for electrons": "an error in a change of 1.63 eV, against a bar of 0.50 and 1.60 for predicting no change"}}, "known_limit": "Against 12 measured cases on GaN and SiC, ten of this method's conduction edges were within about 0.8 eV, as often high as low. MgO's was about 3 eV too low, and that of an oxide of Al and Ti 1.5 eV too high. So a change in the barrier for electrons between insulators was no better than predicting none.", "caveats": ["By our own rule, a cell is partly crystallised if its cations' strongest Bragg peak is over half a perfect crystal's. Glassy ones have 0.15 to 0.4 of it, and some lie between.", "The hybrid's gaps of these glasses can miss those of real films by about 2 eV either way. Silica's is 9.9 eV against a measured 8.9 (Afanas'ev and Stesmans, 2000), and MgO's barriers on GaN are 2.3 eV for holes and 0.1 for electrons, against a measured 1.2 and 2.8 (Supardan and colleagues, 2019)."], "quench_ps": 13.8, "partly_crystallised": false, "strongest_bragg_peak_of_the_cations": 0.421, "barriers_ev": {"electrons": 0.353, "holes": 2.34}, "r2scan_gap_at_one_k_point_ev": 2.485, "largest_force_left_ev_angstrom": 0.156, "structure_from_learned_potential": {"lattice_angstrom": [[9.228, 5.328, 0.0], [-9.228, 5.328, 0.0], [0.0, 0.0, 45.202]], "sites_fractional": [["Si", 0.9997, 0.5032, 0.6068], ["Si", 0.168, 0.8385, 0.6083], ["Si", 0.9962, 0.0007, 0.606], ["Si", 0.1653, 0.3347, 0.6057], ["Si", 0.3319, 0.6687, 0.607], ["Si", 0.3255, 0.165, 0.605], ["Si", 0.4923, 0.4974, 0.6077], ["Si", 0.6623, 0.8327, 0.6058], ["Si", 0.4951, 0.0046, 0.6073], ["Si", 0.663, 0.3342, 0.606], ["Si", 0.8313, 0.6696, 0.6065], ["Si", 0.8338, 0.174, 0.6065], ["C", 0.1654, 0.6703, 0.5935], ["C", 0.3298, 0.0011, 0.5919], ["C", 0.1611, 0.1664, 0.5916], ["C", 0.3312, 0.5016, 0.5921], ["C", 0.4983, 0.8374, 0.5931], ["C", 0.4957, 0.3333, 0.593], ["C", 0.662, 0.6648, 0.5929], ["C", 0.8299, 0.0022, 0.5931], ["C", 0.6642, 0.1683, 0.5925], ["C", 0.8314, 0.502, 0.5928], ["C", 0.9998, 0.8351, 0.5929], ["C", 0.0006, 0.3378, 0.5922], ["Si", 0.1663, 0.6674, 0.5513], ["Si", 0.3325, 0.9997, 0.5506], ["Si", 0.1654, 0.1663, 0.5503], ["Si", 0.3331, 0.5004, 0.5507], ["Si", 0.4998, 0.8343, 0.551], ["Si", 0.4994, 0.3335, 0.5508], ["Si", 0.6654, 0.6658, 0.5509], ["Si", 0.8326, 0.0005, 0.5509], ["Si", 0.666, 0.1666, 0.5508], ["Si", 0.8331, 0.5004, 0.5509], ["Si", 0.0005, 0.8337, 0.5509], ["Si", 0.0004, 0.3345, 0.5506], ["C", 0.1667, 0.5, 0.5368], ["C", 0.3333, 0.8333, 0.5368], ["C", 0.1667, 1.0, 0.5368], ["C", 0.3333, 0.3333, 0.5368], ["C", 0.5, 0.6667, 0.5368], ["C", 0.5, 0.1667, 0.5368], ["C", 0.6667, 0.5, 0.5368], ["C", 0.8333, 0.8333, 0.5368], ["C", 0.6667, 1.0, 0.5368], ["C", 0.8333, 0.3333, 0.5368], ["C", 0.0, 0.6667, 0.5368], ["C", 0.0, 0.1667, 0.5368], ["Si", 0.1667, 0.5, 0.4949], ["Si", 0.3333, 0.8333, 0.4949], ["Si", 0.1667, 1.0, 0.4949], ["Si", 0.3333, 0.3333, 0.4949], ["Si", 0.5, 0.6667, 0.4949], ["Si", 0.5, 0.1667, 0.4949], ["Si", 0.6667, 0.5, 0.4949], ["Si", 0.8333, 0.8333, 0.4949], ["Si", 0.6667, 1.0, 0.4949], ["Si", 0.8333, 0.3333, 0.4949], ["Si", 0.0, 0.6667, 0.4949], ["Si", 0.0, 0.1667, 0.4949], ["C", 0.1667, 0.6667, 0.4809], ["C", 0.3333, 0.0, 0.4809], ["C", 0.1667, 0.1667, 0.4809], ["C", 0.3333, 0.5, 0.4809], ["C", 0.5, 0.8333, 0.4809], ["C", 0.5, 0.3333, 0.4809], ["C", 0.6667, 0.6667, 0.4809], ["C", 0.8333, 0.0, 0.4809], ["C", 0.6667, 0.1667, 0.4809], ["C", 0.8333, 0.5, 0.4809], ["C", 0.0, 0.8333, 0.4809], ["C", 0.0, 0.3333, 0.4809], ["Si", 0.1667, 0.6667, 0.4391], ["Si", 0.3333, 0.0, 0.4391], ["Si", 0.1667, 0.1667, 0.4391], ["Si", 0.3333, 0.5, 0.4391], ["Si", 0.5, 0.8333, 0.4391], ["Si", 0.5, 0.3333, 0.4391], ["Si", 0.6667, 0.6667, 0.4391], ["Si", 0.8333, 0.0, 0.4391], ["Si", 0.6667, 0.1667, 0.4391], ["Si", 0.8333, 0.5, 0.4391], ["Si", 0.0, 0.8333, 0.4391], ["Si", 0.0, 0.3333, 0.4391], ["C", 1.0, 0.5, 0.4254], ["C", 0.1667, 0.8333, 0.4254], ["C", 0.0, 0.0, 0.4254], ["C", 0.1667, 0.3333, 0.4254], ["C", 0.3333, 0.6667, 0.4254], ["C", 0.3333, 0.1667, 0.4254], ["C", 0.5, 0.5, 0.4254], ["C", 0.6667, 0.8333, 0.4254], ["C", 0.5, 1.0, 0.4254], ["C", 0.6667, 0.3333, 0.4254], ["C", 0.8333, 0.6667, 0.4254], ["C", 0.8333, 0.1667, 0.4254], ["Si", 1.0, 0.5, 0.3835], ["Si", 0.1667, 0.8333, 0.3835], ["Si", 0.0, 0.0, 0.3835], ["Si", 0.1667, 0.3333, 0.3835], ["Si", 0.3333, 0.6667, 0.3835], ["Si", 0.3333, 0.1667, 0.3835], ["Si", 0.5, 0.5, 0.3835], ["Si", 0.6667, 0.8333, 0.3835], ["Si", 0.5, 1.0, 0.3835], ["Si", 0.6667, 0.3333, 0.3835], ["Si", 0.8333, 0.6667, 0.3835], ["Si", 0.8333, 0.1667, 0.3835], ["C", 0.1667, 0.6667, 0.3695], ["C", 0.3333, 0.0, 0.3695], ["C", 0.1667, 0.1667, 0.3695], ["C", 0.3333, 0.5, 0.3695], ["C", 0.5, 0.8333, 0.3695], ["C", 0.5, 0.3333, 0.3695], ["C", 0.6667, 0.6667, 0.3695], ["C", 0.8333, 0.0, 0.3695], ["C", 0.6667, 0.1667, 0.3695], ["C", 0.8333, 0.5, 0.3695], ["C", 0.0, 0.8333, 0.3695], ["C", 0.0, 0.3333, 0.3695], ["H", 0.1667, 0.6667, 0.3458], ["H", 0.3333, 0.0, 0.3458], ["H", 0.1667, 0.1667, 0.3458], ["H", 0.3333, 0.5, 0.3458], ["H", 0.5, 0.8333, 0.3458], ["H", 0.5, 0.3333, 0.3458], ["H", 0.6667, 0.6667, 0.3458], ["H", 0.8333, 0.0, 0.3458], ["H", 0.6667, 0.1667, 0.3458], ["H", 0.8333, 0.5, 0.3458], ["H", 0.0, 0.8333, 0.3458], ["H", 0.0, 0.3333, 0.3458], ["Si", 0.995, 0.4989, 0.0007], ["Si", 0.1691, 0.8397, 0.0007], ["Si", 0.0017, 0.0051, 0.9994], ["Si", 0.1639, 0.3343, 0.999], ["Si", 0.3324, 0.6759, 0.9967], ["Si", 0.3345, 0.1737, 0.0015], ["Si", 0.5034, 0.4998, 0.9977], ["Si", 0.6678, 0.8284, 0.9987], ["Si", 0.5047, 0.0036, 0.0005], ["Si", 0.6673, 0.3359, 0.0029], ["Si", 0.8345, 0.6676, 0.9999], ["Si", 0.8346, 0.1642, 0.0008], ["C", 0.1653, 0.6684, 0.0129], ["C", 0.3376, 0.0054, 0.0141], ["C", 0.1667, 0.1705, 0.0143], ["C", 0.3344, 0.5046, 0.0101], ["C", 0.5017, 0.8341, 0.0128], ["C", 0.5003, 0.3365, 0.0149], ["C", 0.666, 0.6645, 0.0138], ["C", 0.8323, 0.9968, 0.0138], ["C", 0.6696, 0.1682, 0.0145], ["C", 0.8333, 0.5023, 0.0153], ["C", 0.0011, 0.8372, 0.0134], ["C", 0.9997, 0.3339, 0.0141], ["Si", 0.1667, 0.6669, 0.0552], ["Si", 0.3342, 0.001, 0.0559], ["Si", 0.1664, 0.1674, 0.0558], ["Si", 0.3339, 0.5014, 0.0542], ["Si", 0.5002, 0.8329, 0.0551], ["Si", 0.4999, 0.3345, 0.0562], ["Si", 0.6662, 0.666, 0.0553], ["Si", 0.8329, 0.9988, 0.0555], ["Si", 0.6671, 0.1665, 0.0561], ["Si", 0.8335, 0.5008, 0.0563], ["Si", 0.9999, 0.8341, 0.0554], ["Si", 0.0001, 0.3333, 0.0557], ["C", 0.1667, 0.5, 0.0695], ["C", 0.3333, 0.8333, 0.0695], ["C", 0.1667, 1.0, 0.0695], ["C", 0.3333, 0.3333, 0.0695], ["C", 0.5, 0.6667, 0.0695], ["C", 0.5, 0.1667, 0.0695], ["C", 0.6667, 0.5, 0.0695], ["C", 0.8333, 0.8333, 0.0695], ["C", 0.6667, 1.0, 0.0695], ["C", 0.8333, 0.3333, 0.0695], ["C", 0.0, 0.6667, 0.0695], ["C", 0.0, 0.1667, 0.0695], ["Si", 0.1667, 0.5, 0.1114], ["Si", 0.3333, 0.8333, 0.1114], ["Si", 0.1667, 1.0, 0.1114], ["Si", 0.3333, 0.3333, 0.1114], ["Si", 0.5, 0.6667, 0.1114], ["Si", 0.5, 0.1667, 0.1114], ["Si", 0.6667, 0.5, 0.1114], ["Si", 0.8333, 0.8333, 0.1114], ["Si", 0.6667, 1.0, 0.1114], ["Si", 0.8333, 0.3333, 0.1114], ["Si", 0.0, 0.6667, 0.1114], ["Si", 0.0, 0.1667, 0.1114], ["C", 0.1667, 0.6667, 0.1254], ["C", 0.3333, 0.0, 0.1254], ["C", 0.1667, 0.1667, 0.1254], ["C", 0.3333, 0.5, 0.1254], ["C", 0.5, 0.8333, 0.1254], ["C", 0.5, 0.3333, 0.1254], ["C", 0.6667, 0.6667, 0.1254], ["C", 0.8333, 0.0, 0.1254], ["C", 0.6667, 0.1667, 0.1254], ["C", 0.8333, 0.5, 0.1254], ["C", 0.0, 0.8333, 0.1254], ["C", 0.0, 0.3333, 0.1254], ["Si", 0.1667, 0.6667, 0.1671], ["Si", 0.3333, 0.0, 0.1671], ["Si", 0.1667, 0.1667, 0.1671], ["Si", 0.3333, 0.5, 0.1671], ["Si", 0.5, 0.8333, 0.1671], ["Si", 0.5, 0.3333, 0.1671], ["Si", 0.6667, 0.6667, 0.1671], ["Si", 0.8333, 0.0, 0.1671], ["Si", 0.6667, 0.1667, 0.1671], ["Si", 0.8333, 0.5, 0.1671], ["Si", 0.0, 0.8333, 0.1671], ["Si", 0.0, 0.3333, 0.1671], ["C", 1.0, 0.5, 0.1809], ["C", 0.1667, 0.8333, 0.1809], ["C", 0.0, 0.0, 0.1809], ["C", 0.1667, 0.3333, 0.1809], ["C", 0.3333, 0.6667, 0.1809], ["C", 0.3333, 0.1667, 0.1809], ["C", 0.5, 0.5, 0.1809], ["C", 0.6667, 0.8333, 0.1809], ["C", 0.5, 1.0, 0.1809], ["C", 0.6667, 0.3333, 0.1809], ["C", 0.8333, 0.6667, 0.1809], ["C", 0.8333, 0.1667, 0.1809], ["Si", 1.0, 0.5, 0.2228], ["Si", 0.1667, 0.8333, 0.2228], ["Si", 0.0, 0.0, 0.2228], ["Si", 0.1667, 0.3333, 0.2228], ["Si", 0.3333, 0.6667, 0.2228], ["Si", 0.3333, 0.1667, 0.2228], ["Si", 0.5, 0.5, 0.2228], ["Si", 0.6667, 0.8333, 0.2228], ["Si", 0.5, 1.0, 0.2228], ["Si", 0.6667, 0.3333, 0.2228], ["Si", 0.8333, 0.6667, 0.2228], ["Si", 0.8333, 0.1667, 0.2228], ["C", 0.1667, 0.6667, 0.2368], ["C", 0.3333, 0.0, 0.2368], ["C", 0.1667, 0.1667, 0.2368], ["C", 0.3333, 0.5, 0.2368], ["C", 0.5, 0.8333, 0.2368], ["C", 0.5, 0.3333, 0.2368], ["C", 0.6667, 0.6667, 0.2368], ["C", 0.8333, 0.0, 0.2368], ["C", 0.6667, 0.1667, 0.2368], ["C", 0.8333, 0.5, 0.2368], ["C", 0.0, 0.8333, 0.2368], ["C", 0.0, 0.3333, 0.2368], ["H", 0.1667, 0.6667, 0.2604], ["H", 0.3333, 0.0, 0.2604], ["H", 0.1667, 0.1667, 0.2604], ["H", 0.3333, 0.5, 0.2604], ["H", 0.5, 0.8333, 0.2604], ["H", 0.5, 0.3333, 0.2604], ["H", 0.6667, 0.6667, 0.2604], ["H", 0.8333, 0.0, 0.2604], ["H", 0.6667, 0.1667, 0.2604], ["H", 0.8333, 0.5, 0.2604], ["H", 0.0, 0.8333, 0.2604], ["H", 0.0, 0.3333, 0.2604], ["O", 0.9358, 0.3767, 0.8504], ["O", 0.5574, 0.6621, 0.9056], ["Ta", 0.8333, 0.8435, 0.6675], ["O", 0.3368, 0.1965, 0.9651], ["Ta", 0.6324, 0.9941, 0.7081], ["O", 0.4138, 0.8514, 0.8492], ["O", 0.6618, 0.333, 0.9669], ["O", 0.9813, 0.1348, 0.7584], ["O", 0.92, 0.7794, 0.6969], ["O", 0.0065, 0.8912, 0.8591], ["O", 0.3808, 0.0744, 0.9263], ["Ta", 0.7584, 0.7016, 0.7289], ["O", 0.5901, 0.1469, 0.824], ["O", 0.4406, 0.3515, 0.81], ["Ta", 0.0951, 0.3609, 0.8588], ["O", 0.8439, 0.3181, 0.7876], ["O", 0.8374, 0.6891, 0.6426], ["O", 0.3554, 0.0997, 0.8518], ["O", 0.3431, 0.6723, 0.6424], ["Ta", 0.0124, 0.3134, 0.7755], ["O", 0.0176, 0.0271, 0.9634], ["O", 0.3041, 0.2209, 0.7507], ["Sc", 0.0435, 0.6857, 0.6774], ["O", 0.6786, 0.0419, 0.7475], ["O", 0.6422, 0.5176, 0.7456], ["O", 0.4722, 0.4862, 0.644], ["Ta", 0.2899, 0.3126, 0.6729], ["O", 0.2964, 0.3518, 0.8516], ["O", 0.6579, 0.6753, 0.6938], ["Ta", 0.3605, 0.4935, 0.8173], ["O", 0.3363, 0.4845, 0.6954], ["Sc", 0.8176, 0.4418, 0.8283], ["Ta", 0.9835, 0.7766, 0.8202], ["Sc", 0.1686, 0.0125, 0.9372], ["O", 0.3058, 0.1578, 0.6411], ["O", 0.9424, 0.6351, 0.8504], ["Ta", 0.3506, 0.0435, 0.6731], ["O", 0.937, 0.8792, 0.7468], ["Ta", 0.5016, 0.2894, 0.9347], ["O", 0.7868, 0.959, 0.6935], ["Ta", 0.6869, 0.6713, 0.9339], ["O", 0.4889, 0.787, 0.706], ["Ta", 0.388, 0.971, 0.8259], ["O", 0.2435, 0.5482, 0.8427], ["O", 0.6387, 0.4025, 0.8514], ["Sc", 0.4795, 0.66, 0.6692], ["O", 0.1945, 0.9566, 0.6994], ["O", 0.6689, 0.3371, 0.6427], ["O", 0.5724, 0.2571, 0.7699], ["O", 0.9903, 0.5038, 0.6434], ["Ta", 0.3489, 0.8711, 0.9347], ["Sc", 0.2864, 0.6094, 0.7231], ["O", 0.4083, 0.2347, 0.6885], ["O", 0.4982, 0.8929, 0.9097], ["Ta", 0.8324, 0.4257, 0.9329], ["O", 0.4735, 0.0234, 0.7004], ["O", 0.8331, 0.0361, 0.9136], ["O", 0.1165, 0.3559, 0.9001], ["O", 0.5137, 0.0043, 0.9639], ["O", 0.6679, 0.8039, 0.9624], ["O", 0.8441, 0.2037, 0.6418], ["Ta", 0.8157, 0.3432, 0.667], ["O", 0.9686, 0.4853, 0.9651], ["O", 0.0897, 0.1031, 0.9092], ["O", 0.9939, 0.1506, 0.8556], ["O", 0.8606, 0.7946, 0.9098], ["O", 0.7264, 0.8924, 0.8628], ["Ta", 0.8251, 0.9473, 0.7744], ["O", 0.4786, 0.0176, 0.6429], ["O", 0.1408, 0.3216, 0.9627], ["O", 0.8686, 0.4975, 0.6922], ["O", 0.1771, 0.6674, 0.7023], ["Sc", 0.6807, 0.0784, 0.93], ["O", 0.3992, 0.5073, 0.775], ["O", 0.4479, 0.9568, 0.7861], ["O", 0.1879, 0.8665, 0.965], ["Sc", 0.5223, 0.7596, 0.8706], ["O", 0.6624, 0.8163, 0.6427], ["Sc", 0.9962, 0.7368, 0.8898], ["O", 0.1737, 0.3249, 0.6416], ["O", 0.9762, 0.9866, 0.6426], ["O", 0.8782, 0.2823, 0.9206], ["O", 0.8308, 0.6628, 0.9642], ["O", 0.3283, 0.7131, 0.9609], ["Ta", 0.4422, 0.2983, 0.8576], ["O", 0.5209, 0.6416, 0.8337], ["O", 0.1276, 0.3409, 0.8079], ["O", 0.8814, 0.6122, 0.7975], ["Ta", 0.6363, 0.1286, 0.7845], ["O", 0.7563, 0.0407, 0.7991], ["O", 0.8883, 0.8793, 0.8054], ["Ta", 0.0119, 0.2097, 0.9314], ["O", 0.1839, 0.8691, 0.8132], ["O", 0.1882, 0.8346, 0.9099], ["Sc", 0.1284, 0.0593, 0.7273], ["O", 0.9552, 0.5529, 0.9064], ["O", 0.123, 0.4622, 0.7513], ["Ta", 0.9085, 0.9816, 0.8784], ["O", 0.8356, 0.1495, 0.9649], ["O", 0.1787, 0.8518, 0.6449], ["O", 0.1335, 0.1875, 0.6959], ["O", 0.6729, 0.7849, 0.7538], ["O", 0.7489, 0.1958, 0.6953], ["O", 0.6824, 0.4879, 0.9215], ["Ta", 0.4699, 0.3648, 0.7672], ["O", 0.4234, 0.3148, 0.8991], ["O", 0.5195, 0.49, 0.9611], ["O", 0.6397, 0.242, 0.9174]]}, "structure_after_r2scan": {"lattice_angstrom": [[9.228, 5.328, 0.0], [-9.228, 5.328, 0.0], [0.0, 0.0, 45.202]], "sites_fractional": [["Si", 0.0008, 0.5017, 0.6068], ["Si", 0.1696, 0.8365, 0.6076], ["Si", 0.9982, 0.9999, 0.6052], ["Si", 0.1669, 0.333, 0.6057], ["Si", 0.3337, 0.6669, 0.6071], ["Si", 0.3275, 0.1634, 0.6046], ["Si", 0.4943, 0.496, 0.6072], ["Si", 0.664, 0.8314, 0.6056], ["Si", 0.4973, 0.0029, 0.6066], ["Si", 0.6647, 0.3329, 0.606], ["Si", 0.8324, 0.6683, 0.6057], ["Si", 0.8347, 0.1731, 0.6065], ["C", 0.1668, 0.6683, 0.5936], ["C", 0.3316, 1.0, 0.5917], ["C", 0.1631, 0.1656, 0.5915], ["C", 0.3323, 0.5001, 0.5922], ["C", 0.4996, 0.8357, 0.5931], ["C", 0.4976, 0.3319, 0.593], ["C", 0.663, 0.6638, 0.5925], ["C", 0.8311, 0.0016, 0.5931], ["C", 0.6656, 0.1674, 0.5924], ["C", 0.8326, 0.5007, 0.5929], ["C", 0.0013, 0.8341, 0.5925], ["C", 0.0021, 0.3364, 0.5924], ["Si", 0.1666, 0.6668, 0.5512], ["Si", 0.3327, 0.9995, 0.5504], ["Si", 0.1657, 0.1661, 0.5501], ["Si", 0.3331, 0.5001, 0.5507], ["Si", 0.5, 0.8339, 0.551], ["Si", 0.4997, 0.3332, 0.5507], ["Si", 0.6654, 0.6655, 0.5507], ["Si", 0.8326, 0.0004, 0.5508], ["Si", 0.6663, 0.1665, 0.5507], ["Si", 0.8333, 0.5001, 0.5508], ["Si", 0.0008, 0.8335, 0.5507], ["Si", 0.0007, 0.3343, 0.5507], ["C", 0.1667, 0.5, 0.5368], ["C", 0.3333, 0.8333, 0.5368], ["C", 0.1667, 1.0, 0.5368], ["C", 0.3333, 0.3333, 0.5368], ["C", 0.5, 0.6667, 0.5368], ["C", 0.5, 0.1667, 0.5368], ["C", 0.6667, 0.5, 0.5368], ["C", 0.8333, 0.8333, 0.5368], ["C", 0.6667, 1.0, 0.5368], ["C", 0.8333, 0.3333, 0.5368], ["C", 0.0, 0.6667, 0.5368], ["C", 0.0, 0.1667, 0.5368], ["Si", 0.1667, 0.5, 0.4949], ["Si", 0.3333, 0.8333, 0.4949], ["Si", 0.1667, 1.0, 0.4949], ["Si", 0.3333, 0.3333, 0.4949], ["Si", 0.5, 0.6667, 0.4949], ["Si", 0.5, 0.1667, 0.4949], ["Si", 0.6667, 0.5, 0.4949], ["Si", 0.8333, 0.8333, 0.4949], ["Si", 0.6667, 1.0, 0.4949], ["Si", 0.8333, 0.3333, 0.4949], ["Si", 0.0, 0.6667, 0.4949], ["Si", 0.0, 0.1667, 0.4949], ["C", 0.1667, 0.6667, 0.4809], ["C", 0.3333, 0.0, 0.4809], ["C", 0.1667, 0.1667, 0.4809], ["C", 0.3333, 0.5, 0.4809], ["C", 0.5, 0.8333, 0.4809], ["C", 0.5, 0.3333, 0.4809], ["C", 0.6667, 0.6667, 0.4809], ["C", 0.8333, 0.0, 0.4809], ["C", 0.6667, 0.1667, 0.4809], ["C", 0.8333, 0.5, 0.4809], ["C", 0.0, 0.8333, 0.4809], ["C", 0.0, 0.3333, 0.4809], ["Si", 0.1667, 0.6667, 0.4391], ["Si", 0.3333, 0.0, 0.4391], ["Si", 0.1667, 0.1667, 0.4391], ["Si", 0.3333, 0.5, 0.4391], ["Si", 0.5, 0.8333, 0.4391], ["Si", 0.5, 0.3333, 0.4391], ["Si", 0.6667, 0.6667, 0.4391], ["Si", 0.8333, 0.0, 0.4391], ["Si", 0.6667, 0.1667, 0.4391], ["Si", 0.8333, 0.5, 0.4391], ["Si", 0.0, 0.8333, 0.4391], ["Si", 0.0, 0.3333, 0.4391], ["C", 1.0, 0.5, 0.4254], ["C", 0.1667, 0.8333, 0.4254], ["C", 0.0, 0.0, 0.4254], ["C", 0.1667, 0.3333, 0.4254], ["C", 0.3333, 0.6667, 0.4254], ["C", 0.3333, 0.1667, 0.4254], ["C", 0.5, 0.5, 0.4254], ["C", 0.6667, 0.8333, 0.4254], ["C", 0.5, 1.0, 0.4254], ["C", 0.6667, 0.3333, 0.4254], ["C", 0.8333, 0.6667, 0.4254], ["C", 0.8333, 0.1667, 0.4254], ["Si", 1.0, 0.5, 0.3835], ["Si", 0.1667, 0.8333, 0.3835], ["Si", 0.0, 0.0, 0.3835], ["Si", 0.1667, 0.3333, 0.3835], ["Si", 0.3333, 0.6667, 0.3835], ["Si", 0.3333, 0.1667, 0.3835], ["Si", 0.5, 0.5, 0.3835], ["Si", 0.6667, 0.8333, 0.3835], ["Si", 0.5, 1.0, 0.3835], ["Si", 0.6667, 0.3333, 0.3835], ["Si", 0.8333, 0.6667, 0.3835], ["Si", 0.8333, 0.1667, 0.3835], ["C", 0.1667, 0.6667, 0.3695], ["C", 0.3333, 0.0, 0.3695], ["C", 0.1667, 0.1667, 0.3695], ["C", 0.3333, 0.5, 0.3695], ["C", 0.5, 0.8333, 0.3695], ["C", 0.5, 0.3333, 0.3695], ["C", 0.6667, 0.6667, 0.3695], ["C", 0.8333, 0.0, 0.3695], ["C", 0.6667, 0.1667, 0.3695], ["C", 0.8333, 0.5, 0.3695], ["C", 0.0, 0.8333, 0.3695], ["C", 0.0, 0.3333, 0.3695], ["H", 0.1667, 0.6667, 0.3458], ["H", 0.3333, 0.0, 0.3458], ["H", 0.1667, 0.1667, 0.3458], ["H", 0.3333, 0.5, 0.3458], ["H", 0.5, 0.8333, 0.3458], ["H", 0.5, 0.3333, 0.3458], ["H", 0.6667, 0.6667, 0.3458], ["H", 0.8333, 0.0, 0.3458], ["H", 0.6667, 0.1667, 0.3458], ["H", 0.8333, 0.5, 0.3458], ["H", 0.0, 0.8333, 0.3458], ["H", 0.0, 0.3333, 0.3458], ["Si", 0.9952, 0.4959, 0.0005], ["Si", 0.1697, 0.8362, 0.001], ["Si", 0.0029, 0.003, 0.9996], ["Si", 0.1645, 0.3315, 0.9992], ["Si", 0.3329, 0.6714, 0.9973], ["Si", 0.3357, 0.171, 0.0013], ["Si", 0.505, 0.4979, 0.998], ["Si", 0.6685, 0.8258, 0.9986], ["Si", 0.5048, 0.9999, 0.0007], ["Si", 0.6679, 0.3327, 0.0027], ["Si", 0.8359, 0.6664, 0.0003], ["Si", 0.8345, 0.1612, 0.0009], ["C", 0.1654, 0.6651, 0.013], ["C", 0.3382, 0.003, 0.0141], ["C", 0.1682, 0.1684, 0.0143], ["C", 0.3352, 0.5017, 0.0102], ["C", 0.5024, 0.8312, 0.0128], ["C", 0.5013, 0.3339, 0.0147], ["C", 0.6671, 0.663, 0.014], ["C", 0.8331, 0.9946, 0.0137], ["C", 0.6696, 0.1654, 0.0144], ["C", 0.8338, 0.5, 0.015], ["C", 0.0025, 0.8355, 0.0135], ["C", 1.0, 0.3316, 0.014], ["Si", 0.1664, 0.6661, 0.0553], ["Si", 0.3344, 0.0008, 0.0558], ["Si", 0.1666, 0.1669, 0.0558], ["Si", 0.3339, 0.5007, 0.0543], ["Si", 0.5004, 0.8324, 0.0551], ["Si", 0.5, 0.3339, 0.0561], ["Si", 0.6663, 0.6658, 0.0554], ["Si", 0.833, 0.9982, 0.0555], ["Si", 0.6671, 0.166, 0.056], ["Si", 0.8334, 0.5003, 0.0562], ["Si", 0.0001, 0.8339, 0.0555], ["Si", 0.9999, 0.3329, 0.0557], ["C", 0.1667, 0.5, 0.0695], ["C", 0.3333, 0.8333, 0.0695], ["C", 0.1667, 1.0, 0.0695], ["C", 0.3333, 0.3333, 0.0695], ["C", 0.5, 0.6667, 0.0695], ["C", 0.5, 0.1667, 0.0695], ["C", 0.6667, 0.5, 0.0695], ["C", 0.8333, 0.8333, 0.0695], ["C", 0.6667, 1.0, 0.0695], ["C", 0.8333, 0.3333, 0.0695], ["C", 0.0, 0.6667, 0.0695], ["C", 0.0, 0.1667, 0.0695], ["Si", 0.1667, 0.5, 0.1114], ["Si", 0.3333, 0.8333, 0.1114], ["Si", 0.1667, 1.0, 0.1114], ["Si", 0.3333, 0.3333, 0.1114], ["Si", 0.5, 0.6667, 0.1114], ["Si", 0.5, 0.1667, 0.1114], ["Si", 0.6667, 0.5, 0.1114], ["Si", 0.8333, 0.8333, 0.1114], ["Si", 0.6667, 1.0, 0.1114], ["Si", 0.8333, 0.3333, 0.1114], ["Si", 0.0, 0.6667, 0.1114], ["Si", 0.0, 0.1667, 0.1114], ["C", 0.1667, 0.6667, 0.1254], ["C", 0.3333, 0.0, 0.1254], ["C", 0.1667, 0.1667, 0.1254], ["C", 0.3333, 0.5, 0.1254], ["C", 0.5, 0.8333, 0.1254], ["C", 0.5, 0.3333, 0.1254], ["C", 0.6667, 0.6667, 0.1254], ["C", 0.8333, 0.0, 0.1254], ["C", 0.6667, 0.1667, 0.1254], ["C", 0.8333, 0.5, 0.1254], ["C", 0.0, 0.8333, 0.1254], ["C", 0.0, 0.3333, 0.1254], ["Si", 0.1667, 0.6667, 0.1671], ["Si", 0.3333, 0.0, 0.1671], ["Si", 0.1667, 0.1667, 0.1671], ["Si", 0.3333, 0.5, 0.1671], ["Si", 0.5, 0.8333, 0.1671], ["Si", 0.5, 0.3333, 0.1671], ["Si", 0.6667, 0.6667, 0.1671], ["Si", 0.8333, 0.0, 0.1671], ["Si", 0.6667, 0.1667, 0.1671], ["Si", 0.8333, 0.5, 0.1671], ["Si", 0.0, 0.8333, 0.1671], ["Si", 0.0, 0.3333, 0.1671], ["C", 1.0, 0.5, 0.1809], ["C", 0.1667, 0.8333, 0.1809], ["C", 0.0, 0.0, 0.1809], ["C", 0.1667, 0.3333, 0.1809], ["C", 0.3333, 0.6667, 0.1809], ["C", 0.3333, 0.1667, 0.1809], ["C", 0.5, 0.5, 0.1809], ["C", 0.6667, 0.8333, 0.1809], ["C", 0.5, 1.0, 0.1809], ["C", 0.6667, 0.3333, 0.1809], ["C", 0.8333, 0.6667, 0.1809], ["C", 0.8333, 0.1667, 0.1809], ["Si", 1.0, 0.5, 0.2228], ["Si", 0.1667, 0.8333, 0.2228], ["Si", 0.0, 0.0, 0.2228], ["Si", 0.1667, 0.3333, 0.2228], ["Si", 0.3333, 0.6667, 0.2228], ["Si", 0.3333, 0.1667, 0.2228], ["Si", 0.5, 0.5, 0.2228], ["Si", 0.6667, 0.8333, 0.2228], ["Si", 0.5, 1.0, 0.2228], ["Si", 0.6667, 0.3333, 0.2228], ["Si", 0.8333, 0.6667, 0.2228], ["Si", 0.8333, 0.1667, 0.2228], ["C", 0.1667, 0.6667, 0.2368], ["C", 0.3333, 0.0, 0.2368], ["C", 0.1667, 0.1667, 0.2368], ["C", 0.3333, 0.5, 0.2368], ["C", 0.5, 0.8333, 0.2368], ["C", 0.5, 0.3333, 0.2368], ["C", 0.6667, 0.6667, 0.2368], ["C", 0.8333, 0.0, 0.2368], ["C", 0.6667, 0.1667, 0.2368], ["C", 0.8333, 0.5, 0.2368], ["C", 0.0, 0.8333, 0.2368], ["C", 0.0, 0.3333, 0.2368], ["H", 0.1667, 0.6667, 0.2604], ["H", 0.3333, 0.0, 0.2604], ["H", 0.1667, 0.1667, 0.2604], ["H", 0.3333, 0.5, 0.2604], ["H", 0.5, 0.8333, 0.2604], ["H", 0.5, 0.3333, 0.2604], ["H", 0.6667, 0.6667, 0.2604], ["H", 0.8333, 0.0, 0.2604], ["H", 0.6667, 0.1667, 0.2604], ["H", 0.8333, 0.5, 0.2604], ["H", 0.0, 0.8333, 0.2604], ["H", 0.0, 0.3333, 0.2604], ["O", 0.9655, 0.3702, 0.8506], ["O", 0.5596, 0.647, 0.9062], ["Ta", 0.8407, 0.843, 0.6662], ["O", 0.3396, 0.1904, 0.9646], ["Ta", 0.6384, 0.9876, 0.708], ["O", 0.4256, 0.8264, 0.847], ["O", 0.6633, 0.3257, 0.9665], ["O", 0.0208, 0.1244, 0.7557], ["O", 0.932, 0.7817, 0.6948], ["O", 0.0039, 0.8722, 0.8584], ["O", 0.3829, 0.0649, 0.9261], ["Ta", 0.7737, 0.6834, 0.7265], ["O", 0.6236, 0.1235, 0.8247], ["O", 0.4647, 0.3347, 0.8103], ["Ta", 0.1159, 0.3424, 0.8602], ["O", 0.8705, 0.3265, 0.7882], ["O", 0.838, 0.6872, 0.6418], ["O", 0.3918, 0.0891, 0.8516], ["O", 0.3467, 0.6691, 0.6426], ["Ta", 0.0242, 0.2887, 0.7769], ["O", 0.0193, 0.0239, 0.9633], ["O", 0.3315, 0.2082, 0.7498], ["Sc", 0.0549, 0.6838, 0.6771], ["O", 0.6947, 0.0283, 0.7474], ["O", 0.6542, 0.4968, 0.7426], ["O", 0.4764, 0.4831, 0.6437], ["Ta", 0.2973, 0.3074, 0.6717], ["O", 0.3081, 0.3191, 0.8502], ["O", 0.6676, 0.6688, 0.6934], ["Ta", 0.3808, 0.4708, 0.8182], ["O", 0.3442, 0.4778, 0.6948], ["Sc", 0.8539, 0.4429, 0.8279], ["Ta", 0.0112, 0.7765, 0.8201], ["Sc", 0.1715, 0.002, 0.9376], ["O", 0.3087, 0.1543, 0.6408], ["O", 0.9894, 0.6354, 0.849], ["Ta", 0.3584, 0.0378, 0.6722], ["O", 0.9599, 0.8666, 0.7452], ["Ta", 0.5057, 0.2773, 0.9344], ["O", 0.7913, 0.9556, 0.6927], ["Ta", 0.6896, 0.661, 0.935], ["O", 0.4956, 0.7796, 0.7064], ["Ta", 0.4148, 0.9572, 0.8246], ["O", 0.2768, 0.5318, 0.8463], ["O", 0.6685, 0.3887, 0.8508], ["Sc", 0.4846, 0.6562, 0.6688], ["O", 0.2029, 0.9426, 0.6985], ["O", 0.6715, 0.3351, 0.6429], ["O", 0.5996, 0.248, 0.7715], ["O", 0.9923, 0.502, 0.6437], ["Ta", 0.351, 0.8596, 0.9353], ["Sc", 0.2894, 0.5934, 0.7233], ["O", 0.4161, 0.2283, 0.6879], ["O", 0.4984, 0.8805, 0.9102], ["Ta", 0.8359, 0.4097, 0.9324], ["O", 0.4777, 0.0137, 0.7001], ["O", 0.8346, 0.02, 0.9143], ["O", 0.1313, 0.3414, 0.9014], ["O", 0.5133, 0.9964, 0.9639], ["O", 0.6695, 0.8001, 0.9622], ["O", 0.8429, 0.2034, 0.6419], ["Ta", 0.8175, 0.3423, 0.6674], ["O", 0.9692, 0.4792, 0.9647], ["O", 0.0903, 0.0865, 0.9094], ["O", 0.0021, 0.133, 0.8567], ["O", 0.8628, 0.7813, 0.9091], ["O", 0.7258, 0.8767, 0.8631], ["Ta", 0.8571, 0.9376, 0.7708], ["O", 0.4835, 0.0144, 0.6424], ["O", 0.1414, 0.3156, 0.9629], ["O", 0.8689, 0.5009, 0.6924], ["O", 0.1779, 0.649, 0.7025], ["Sc", 0.6824, 0.0616, 0.9301], ["O", 0.4215, 0.4898, 0.7759], ["O", 0.4806, 0.9486, 0.7856], ["O", 0.189, 0.8588, 0.9652], ["Sc", 0.5208, 0.7271, 0.8696], ["O", 0.6657, 0.8146, 0.6426], ["Sc", 0.0026, 0.7227, 0.8895], ["O", 0.1776, 0.3226, 0.6417], ["O", 0.9818, 0.9868, 0.642], ["O", 0.8859, 0.269, 0.9194], ["O", 0.836, 0.6656, 0.9646], ["O", 0.329, 0.703, 0.9613], ["Ta", 0.4709, 0.2861, 0.8565], ["O", 0.5454, 0.6129, 0.8352], ["O", 0.1489, 0.333, 0.8083], ["O", 0.9016, 0.6129, 0.7977], ["Ta", 0.6713, 0.1267, 0.7848], ["O", 0.8328, 0.0805, 0.7938], ["O", 0.9118, 0.8767, 0.8038], ["Ta", 0.0148, 0.195, 0.9324], ["O", 0.2107, 0.8703, 0.8115], ["O", 0.1897, 0.8239, 0.9105], ["Sc", 0.15, 0.0574, 0.7264], ["O", 0.9543, 0.5365, 0.9054], ["O", 0.134, 0.4345, 0.7514], ["Ta", 0.9061, 0.9618, 0.8793], ["O", 0.8339, 0.1441, 0.9649], ["O", 0.1832, 0.8481, 0.6442], ["O", 0.1433, 0.1799, 0.6949], ["O", 0.6972, 0.7703, 0.7526], ["O", 0.75, 0.1932, 0.6958], ["O", 0.6892, 0.4785, 0.9223], ["Ta", 0.4938, 0.3526, 0.7667], ["O", 0.4417, 0.3075, 0.8975], ["O", 0.5252, 0.4895, 0.9615], ["O", 0.6443, 0.2277, 0.9177]]}, "definitions": "The barrier for holes is the channel's valence edge less the insulator's, and that for electrons is the insulator's conduction edge less the channel's. By our own rule, the glass's valence edge passes over one filled level for every 20 anions, which in oxides usually puts it 0.2 to 0.7 eV under the highest, and with nitrogen can put it further. Its conduction edge passes over up to as many empty levels that are spread over fewer than ten atoms.", "run_times": ["r²SCAN and HSE06 on the channel's crystal (8 atoms): 8 s on 16 vCPUs (Intel Xeon).", "melt, quench and vibrations of the glass with PET-MAD, 6 runs (96 atoms): 1,505 to 1,688 s each on 4 vCPUs (AMD EPYC).", "r²SCAN relaxation of the glass in the DFT code, 6 runs (96 atoms): 323 to 549 s each on 16 vCPUs (Intel Xeon).", "levels of the glass in the DFT code, once with HSE06 and twice with dielectric-dependent PBE0, 6 runs (96 atoms): 288 to 812 s each on 16 vCPUs (Intel Xeon).", "melt and quench of the insulator on the channel with PET-MAD, 10 runs (276 atoms): 730 to 1,356 s each on 16 vCPUs (AMD EPYC, Intel Xeon).", "r²SCAN relaxation of the stack in the DFT code, 10 runs (372 atoms): 285 to 826 s each on 16 vCPUs (AMD EPYC, Intel Xeon)."]}